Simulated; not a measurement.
{"material": "amorphous W₇₉N₂₁", "family": "amorphous metals", "design": {"base": "W", "second": "N", "second_percent": 21, "third": null, "third_percent": 0, "fourth": null, "fourth_percent": 0}, "nominal_atomic_percent": {"N": 21.0, "W": 79.0}, "method": "The learned potential PET-MAD-S 1.6 cooled 6 melts of about 100 atoms (starting temperature 4500 K) at 99 K/ps, with its pressure corrected to DFT's, to 45% of their starting temperature, and then to 300 K in a few ps. r²SCAN then relaxed each glass's atoms and volume at 0 K. Where there is nitrogen, springs keep its atoms from pairing while a cell is hot, so a real melt might lose that nitrogen as gas. So fast a quench leaves more disorder than a real glass has, and the composition may really crystallise or unmix. VASP then calculated the cells in r²SCAN at one k-point, without spin. A cell counts as relaxed if no force is over 0.15 eV/Å. For the moduli, our DFT code relaxed the atoms of each cell further, to a tolerance of 0.01 eV/Å, in r²SCAN at one k-point, at VASP's volume and with spin treated as in VASP. In the cells that gave moduli, no atom moved by more than 0.08 Å. Our DFT code then relaxed the atoms again under each of six strains, at ±1%. A cell gives no moduli if an atom then moves by over 0.15 Å. The cells that stay elastic may be stiffer than the others. A standard error from two or three cells can be far too small. One k-point is coarse for a metal, so a finer mesh could move the moduli either way. The moduli are Voigt's averages, an upper bound. Neighbours are counted within the mean of their solid-angle shells (but within 0.4 Å of the sum of their covalent radii for a pair with N), and their means are over the atoms. The mean bond length averages each kind of bond's median. The formation energy is from the elements' crystals and molecules, whose runs had their own cutoff and k-meshes, with no correction.", "check_against_measurements": {"summary": "Against measurements on amorphous metals, this method's mean error, and its root-mean-square error in a change, were: density 3% high and 9% (31 cases); Young's modulus 9% low and 17% (58 cases, and 2 with no value). Over amorphous materials of all sorts, they were 1% high and 2% for 50 bond lengths, and 1% high and 13% for 53 coordination numbers. No formation energy or thermal conductivity was compared. Magnetisations were compared almost only for alloys rich in Fe, Co and Ni. The spins start parallel, so a dilute alloy can keep a moment here and really be no ferromagnet, as Co₄₅Y₅₅ did, with 0.12 T. Moduli for which DFT relaxed the atoms under strain, as here, weren't compared with measurements. In those that were, a learned potential proposed how the atoms shift, which relaxes them less fully, and so gives stiffer values. So this record's method is probably further below measured moduli, on average, than that comparison shows.", "properties": {"density": {"bar": "missed, with an error in a change of 9%, against a bar of 5.5% and 80% for predicting no change", "least_change_taken_as_resolved": "10%"}, "Young's modulus": {"bar": "unchecked", "least_change_taken_as_resolved": "22%"}}}, "density_g_per_cm3": {"mean": 17.041, "standard_error": 0.061, "cells": 6}, "youngs_modulus_gpa": {"mean": 218.854, "standard_error": 2.419, "cells": 3}, "mean_coordination": {"mean": 10.899, "standard_error": 0.062, "cells": 6}, "mean_bond_length_angstrom": {"mean": 2.752, "standard_error": 0.003, "cells": 6}, "formation_energy_ev_per_atom": {"mean": 0.193, "standard_error": 0.009, "cells": 6}, "reuss_lower_bound_on_youngs_modulus_gpa": 211.804, "neighbours": {"N": {"W": {"number": 5.008, "median_distance_angstrom": 2.093}}, "W": {"N": {"number": 1.328, "median_distance_angstrom": 2.093}, "W": {"number": 11.133, "median_distance_angstrom": 2.91}}}, "notes_on_the_results": {"remarks": ["Cell 1 gave no elastic constants. An atom moved by over 0.15 Å under a strain of 1%, which doesn't count as elastic.", "Cell 4 gave no elastic constants. An atom moved by over 0.15 Å under a strain of 1%, which doesn't count as elastic.", "Cell 6 gave no elastic constants. An atom moved by over 0.15 Å under a strain of 1%, which doesn't count as elastic."]}, "run_times": ["tight r²SCAN relaxation in our DFT code, 6 runs (97 to 104 atoms): 31 to 143 s each on 16 vCPUs (AMD EPYC, Intel Xeon).", "r²SCAN relaxations in our DFT code at a strain of each sign, 25 runs (97 to 104 atoms): 47 to 175 s each on 16 vCPUs (AMD EPYC, Intel Xeon)."]}